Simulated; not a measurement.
{"conductor": "Ru (hcp)", "grain_boundary": "asymmetric 14.6° tilt boundary about [0001], (5 -9 4 0)/(1 -3 2 0)", "series": ["Asymmetric tilt boundaries about [0001] in Ru (hcp)"], "method_of_the_energies": "Plane-wave PAW DFT in our DFT code, at 0 K, without vibrations or spin–orbit coupling. The periodic cell has 342 atoms, and two boundaries about 26 Å apart, which an inversion makes alike. r²SCAN relaxed its atoms (to 0.015 eV/Å, on a coarser mesh, and without the program's test for saddles) and its third vector. The energies are single points on a mesh of 22 k-points in the whole zone, in a single layer along the normal, with a Gaussian smearing of 0.15 eV extrapolated to none, and with the search for lower electronic states on. Those in PBEsol and RPBE are on r²SCAN's structures, scaled evenly to each method's own bulk volume. The plane waves fade out smoothly around 450 eV in r²SCAN, 450 eV in PBEsol and 450 eV in RPBE. The boundary's energy is the excess over the perfect crystal, strained as each grain is, on the same k-points in the plane, so that much of their error cancels.", "method_of_the_resistance": "Landauer transmission at zero bias between two semi-infinite perfect crystals, from plane-wave PAW DFT in our DFT code, in r²SCAN, PBEsol and LAK (the meta-GGA of Lebeda, Aschebrock and Kümmel), all on one structure. The junction's potential comes from a slab of 373 atoms, with about 15 Å or more of each crystal, k-points that span 38 Å or more, a Gaussian smearing of 0.1 eV and no search for lower electronic states. Each crystal's potential comes from a bulk run of its own. The plane waves fade out smoothly around 450 eV in r²SCAN, 360 eV in PBEsol and 570 eV in LAK. The conductance per area, G, is averaged over the electrons' energies at 300 K, with the atoms at rest, and is summed over 68 inequivalent k-points in r²SCAN, on a fixed mesh of 22×6. With G₁ and G₂ the perfect crystals' ballistic conductances, the specific resistance is 1/G − (1/G₁ + 1/G₂)/2, a formula that takes the arriving electrons' directions to be randomised. 1 fΩ m² is 10⁻¹⁵ Ω m². The junction is one boundary of the periodic cell, cut midway to the next on each side, and not relaxed again. The program's second, refined self-consistent run was left out.", "structure_found_by": "Learned potentials only proposed the structures. 2 independent searches, and one more from their best, made 1,989 trials on the learned NEP89 and PET-MAD-XS, many with annealing, that varied the grains' slide and the boundary's number of atoms. The learned PET-MAD ranked the best. r²SCAN relaxed 5 candidates, and this is the lowest that ended soundly, as the relaxation's mesh ranked them. No larger repeat was tried, and the search kept the boundary to a layer about 10 Å thick.", "tests": "These tests began from our usual meshes, which have a single layer of k-points along the normal. We tested one randomly drawn high-angle boundary in each of nine conductors, in r²SCAN. Grains about 1.7 times as thick changed the energy by at most 3%. Outside MoSi2, they changed the resistance by 4% in Cu and by under 2% in the rest. In six, 18 Å of each crystal in place of 11, and a finer sum over k-points, each changed the resistance by under 1%. MoSi2's changed by 7% with a longer slab and by 2% with a finer sum. Searches twice as long, from other seeds, changed the energy by at most 1.9% for eight boundaries in elemental metals and eight in compounds, but two of their resistances by 5 and 9%. For one boundary each in CoAl, RhAl, IrAl, NiSi and NiSi2, 22 Å of each crystal in place of 15 changed the resistance by at most 0.4%, though a crystal's potential had strayed by up to 0.5 eV. On 15 ordered grain boundaries in 11 conductors, 25 Å of each crystal in the slab changed the resistance by at most 0.5%. As a second code, SIESTA with TBtrans repeated 21 of our smaller general boundaries and faults in PBEsol, on the same structures and by the same formula. Of those, 9 had guests, and all were drawn at random. Our DFT code's whole resistance differed from SIESTA's by a median 0.9%, and by at most 19%.", "lab_check": "This method missed its lab check. As a share of what measured polycrystals show for each boundary crossed, which is itself uncertain by up to twofold, the median resistance of three to five clean general boundaries was about 110% in Al, 30% in Cu and 30% in Ni. Against less certain measurements it was about 110% in Ag, 50% in Au and 90% in Mo. In Zn the search gave too few boundaries to compare. Earlier studies by this method missed too, as real boundaries in bulk metals resisted more than the calculated ones. These energies haven't been compared with measurements.", "geometry": {"chosen": "As one of a series of tilts about [0001], with unlike planes on the two sides.", "lower grain": {"plane": "(5 -9 4 0)", "along_x": "[0 0 0 -1]"}, "upper grain": {"plane": "(1 -3 2 0)", "along_x": "[0 0 0 -1]"}, "disorientation_deg": 15, "that_smallest_equivalent_rotation's_axis_from_the_boundary's_normal_deg": 90, "largest_strain_of_either_grain_in_the_plane_percent": 0.81, "r²SCAN_lattice_constants_A": [2.704, 2.704, 4.262]}, "energy_J_m2": {"r²SCAN": 1.75, "PBEsol": 1.84, "RPBE": 1.59}, "second_code": {"about": "The energy in J/m², from r²SCAN single points without spin in both programs, on the same structures and the same coarser k-points. VASP's cutoff is 600 eV.", "our DFT code": 1.798, "VASP": 1.773, "difference_percent": -1.4}, "resistance": {"r²SCAN": {"specific_resistance_fOhm_m2": 0.449, "conductance_per_fOhm_m2": 0.8839, "perfect_crystal's_ballistic_conductance_per_fOhm_m2": {"lower grain": 1.45, "upper grain": 1.48}, "percent_of_channels_reflected": {"lower grain": 39.1, "upper grain": 40.3}, "percent_that_must_reflect_for_want_of_a_channel_at_the_same_wavevector_of_this_cell": {"lower grain": 2.0, "upper grain": 3.0}, "change_in_the_resistance_on_every_other_k_point_percent": 2.2}, "PBEsol": {"specific_resistance_fOhm_m2": 0.451, "conductance_per_fOhm_m2": 0.8784, "perfect_crystal's_ballistic_conductance_per_fOhm_m2": {"lower grain": 1.44, "upper grain": 1.47}, "percent_of_channels_reflected": {"lower grain": 39.0, "upper grain": 40.2}, "percent_that_must_reflect_for_want_of_a_channel_at_the_same_wavevector_of_this_cell": {"lower grain": 2.0, "upper grain": 4.0}, "change_in_the_resistance_on_every_other_k_point_percent": 2.2}, "LAK": {"specific_resistance_fOhm_m2": 0.452, "conductance_per_fOhm_m2": 0.8843, "perfect_crystal's_ballistic_conductance_per_fOhm_m2": {"lower grain": 1.46, "upper grain": 1.49}, "percent_of_channels_reflected": {"lower grain": 39.4, "upper grain": 40.5}, "percent_that_must_reflect_for_want_of_a_channel_at_the_same_wavevector_of_this_cell": {"lower grain": 2.0, "upper grain": 3.0}, "change_in_the_resistance_on_every_other_k_point_percent": 2.0}}, "its_range_across_methods_as_percent_of_their_mean": 0.6, "resistivity_that_one_such_boundary_across_a_line_every_10_nm_would_add_uOhm_cm": {"r²SCAN": 4.49, "PBEsol": 4.51, "LAK": 4.52}, "resistance_over_that_of_a_wall_that_scatters_every_electron_at_random": {"r²SCAN": 0.66, "PBEsol": 0.66, "LAK": 0.67}, "copper_by_the_same_methods": {"of": "the mean of six asymmetric high-angle grain boundaries", "specific_resistance_fOhm_m2": {"r²SCAN": 0.185, "PBEsol": 0.184, "LAK": 0.19}, "this_one's_over_that": {"r²SCAN": 2.4, "PBEsol": 2.5, "LAK": 2.4}}, "another_form_of_this_boundary": {"about": "In r²SCAN, the next form, as the relaxation's mesh ranked them.", "energy_J_m2": 1.75, "specific_resistance_fOhm_m2": 0.458}, "the_boundary": {"about": "In r²SCAN, against the perfect crystal with as many atoms. An atom is disturbed if its dozen or so nearest neighbours lie, as a root mean square, over 0.26 Å from their places on either side.", "repeat's_area_A2": 90.8, "excess_volume_A3_per_A2": 0.21, "disturbed_atoms_per_nm2": 23.1, "thickness_of_their_layer_A": 5.2, "change_in_pairs_within_3.24_A_per_nm2": {"Ru–Ru": -4.4}, "shortest_distances_A": {"Ru–Ru": {"here": 2.38, "in_the_bulk": 2.64}}, "roomiest_hole's_distance_to_its_atoms_A": {"here": 2.04, "in_the_bulk": 1.89}}, "structure": {"repeat_in_the_plane_A": [[4.2623, 0.0, 0.0], [0.0, 21.2914, 0.0]], "lower_crystal": {"fills_the_heights_below_A": 0.0, "vectors_A": [[-4.2623, 0.0, 0.0], [0.0, -21.2914, 0.0], [0.0, 4.712, 0.2991]], "atoms_A": [["Ru", 1.066, 19.719, -0.1], ["Ru", -1.066, 20.421, 1.296]]}, "atoms_between_A": [["Ru", 3.196, 1.57, 0.101], ["Ru", 1.066, 3.136, 0.202], ["Ru", 3.196, 6.281, 0.448], ["Ru", 1.066, 7.849, 0.537], ["Ru", 3.196, 10.991, 0.698], ["Ru", 1.065, 12.561, 0.764], ["Ru", 3.196, 15.715, 0.95], ["Ru", 1.065, 17.281, 1.089], ["Ru", 3.195, 20.42, 1.3], ["Ru", 1.065, 0.695, 1.401], ["Ru", 3.196, 3.844, 1.601], ["Ru", 1.065, 5.409, 1.745], ["Ru", 3.195, 8.544, 1.935], ["Ru", 1.065, 10.111, 2.001], ["Ru", 3.195, 13.269, 2.146], ["Ru", 1.064, 14.838, 2.228], ["Ru", 3.194, 17.986, 2.495], ["Ru", 1.064, 19.548, 2.598], ["Ru", 3.195, 1.403, 2.792], ["Ru", 1.064, 2.972, 2.883], ["Ru", 3.195, 6.111, 3.151], ["Ru", 1.064, 7.668, 3.242], ["Ru", 3.194, 10.802, 3.392], ["Ru", 1.064, 12.379, 3.44], ["Ru", 3.194, 15.544, 3.614], ["Ru", 1.064, 17.114, 3.794], ["Ru", 3.194, 20.242, 4.002], ["Ru", 1.064, 0.521, 4.091], ["Ru", 3.194, 3.682, 4.277], ["Ru", 1.064, 5.253, 4.465], ["Ru", 3.194, 8.358, 4.649], ["Ru", 1.063, 9.918, 4.703], ["Ru", 3.194, 13.094, 4.811], ["Ru", 1.063, 14.663, 4.874], ["Ru", 3.193, 17.82, 5.22], ["Ru", 1.062, 19.372, 5.314], ["Ru", 3.194, 1.236, 5.471], ["Ru", 1.063, 2.801, 5.539], ["Ru", 3.193, 5.951, 5.903], ["Ru", 1.063, 7.508, 5.992], ["Ru", 3.193, 10.614, 6.085], ["Ru", 1.063, 12.191, 6.106], ["Ru", 3.193, 15.374, 6.238], ["Ru", 1.062, 16.963, 6.551], ["Ru", 3.192, 20.068, 6.714], ["Ru", 1.062, 0.348, 6.78], ["Ru", 3.193, 3.509, 6.907], ["Ru", 1.063, 5.101, 7.239], ["Ru", 3.193, 8.21, 7.404], ["Ru", 1.063, 9.756, 7.428], ["Ru", 3.193, 12.911, 7.453], ["Ru", 1.061, 14.458, 7.456], ["Ru", 3.192, 17.694, 7.983], ["Ru", 1.061, 19.212, 8.054], ["Ru", 1.061, 2.603, 8.138], ["Ru", 3.192, 1.065, 8.14], ["Ru", 3.194, 5.855, 8.667], ["Ru", 3.193, 15.191, 8.761], ["Ru", 1.062, 7.373, 8.763], ["Ru", 1.062, 12.048, 8.769], ["Ru", 3.193, 10.47, 8.815], ["Ru", 1.058, 16.839, 9.333], ["Ru", 3.194, 3.366, 9.44], ["Ru", 1.061, 0.212, 9.484], ["Ru", 3.192, 19.919, 9.508], ["Ru", 1.063, 14.333, 10.012], ["Ru", 3.193, 12.803, 10.073], ["Ru", 1.063, 5.034, 10.099], ["Ru", 1.062, 9.654, 10.219], ["Ru", 3.194, 8.032, 10.298], ["Ru", 1.061, 2.516, 10.717], ["Ru", 3.191, 0.971, 10.792], ["Ru", 1.059, 19.143, 10.957], ["Ru", 3.189, 17.746, 11.026], ["Ru", 3.199, 15.358, 11.201], ["Ru", 1.063, 12.073, 11.416], ["Ru", 3.194, 10.518, 11.527], ["Ru", 1.061, 7.377, 11.826], ["Ru", 3.191, 3.586, 11.853], ["Ru", 3.192, 5.952, 12.085], ["Ru", 1.061, 0.324, 12.17], ["Ru", 3.192, 20.046, 12.325], ["Ru", 1.062, 14.513, 12.509], ["Ru", 3.194, 12.99, 12.652], ["Ru", 1.065, 17.073, 12.873], ["Ru", 1.062, 9.919, 12.958], ["Ru", 3.193, 8.385, 13.15], ["Ru", 1.061, 2.847, 13.232], ["Ru", 3.192, 1.322, 13.401], ["Ru", 3.193, 15.527, 13.643], ["Ru", 1.063, 5.381, 13.822], ["Ru", 1.06, 19.558, 13.873], ["Ru", 1.062, 12.447, 14.057], ["Ru", 3.193, 18.072, 14.148], ["Ru", 3.193, 10.901, 14.241], ["Ru", 3.193, 3.846, 14.377], ["Ru", 1.062, 7.902, 14.701], ["Ru", 1.061, 0.803, 14.84], ["Ru", 3.193, 6.399, 14.994], ["Ru", 1.062, 14.986, 15.035], ["Ru", 3.192, 20.565, 15.102], ["Ru", 3.193, 13.466, 15.248], ["Ru", 1.062, 17.543, 15.655], ["Ru", 1.061, 10.393, 15.72], ["Ru", 1.062, 3.34, 15.796], ["Ru", 3.193, 8.878, 15.958], ["Ru", 3.192, 1.82, 16.046], ["Ru", 3.194, 16.024, 16.143], ["Ru", 1.062, 5.884, 16.502], ["Ru", 1.062, 20.056, 16.586], ["Ru", 1.062, 12.939, 16.686], ["Ru", 3.193, 18.545, 16.872], ["Ru", 3.193, 4.362, 16.93], ["Ru", 3.193, 11.401, 16.933], ["Ru", 1.062, 8.382, 17.447], ["Ru", 1.061, 1.295, 17.505], ["Ru", 1.062, 15.507, 17.593], ["Ru", 3.193, 6.866, 17.738], ["Ru", 3.192, 21.059, 17.793], ["Ru", 3.193, 13.976, 17.864], ["Ru", 1.062, 18.04, 18.377], ["Ru", 1.062, 10.905, 18.398], ["Ru", 1.062, 3.851, 18.404], ["Ru", 3.192, 9.382, 18.661], ["Ru", 3.192, 2.321, 18.69], ["Ru", 3.193, 16.521, 18.743], ["Ru", 1.062, 6.372, 19.241], ["Ru", 1.062, 20.566, 19.274], ["Ru", 1.062, 13.458, 19.319], ["Ru", 3.192, 19.046, 19.574], ["Ru", 3.193, 4.856, 19.576], ["Ru", 3.192, 11.924, 19.588], ["Ru", 1.062, 8.89, 20.147], ["Ru", 1.061, 1.812, 20.161], ["Ru", 1.061, 16.01, 20.208], ["Ru", 3.192, 7.372, 20.439], ["Ru", 3.192, 0.287, 20.459], ["Ru", 3.192, 14.48, 20.497], ["Ru", 1.061, 4.343, 21.053], ["Ru", 1.062, 18.542, 21.06], ["Ru", 1.061, 11.427, 21.061], ["Ru", 3.192, 9.901, 21.343], ["Ru", 3.192, 2.82, 21.35], ["Ru", 3.192, 17.023, 21.377], ["Ru", 1.061, 6.872, 21.923], ["Ru", 1.061, 21.075, 21.941], ["Ru", 1.061, 13.968, 21.966], ["Ru", 3.192, 5.35, 22.238], ["Ru", 3.192, 19.552, 22.245], ["Ru", 3.192, 12.441, 22.248], ["Ru", 1.061, 9.401, 22.822], ["Ru", 1.061, 2.316, 22.828], ["Ru", 1.061, 16.511, 22.85], ["Ru", 3.192, 7.88, 23.114], ["Ru", 3.192, 0.793, 23.13], ["Ru", 3.192, 14.984, 23.148], ["Ru", 1.061, 4.845, 23.716], ["Ru", 1.061, 11.942, 23.723], ["Ru", 1.061, 19.047, 23.724], ["Ru", 3.192, 10.415, 24.01], ["Ru", 3.191, 3.325, 24.015], ["Ru", 3.192, 17.525, 24.029], ["Ru", 1.061, 7.378, 24.592], ["Ru", 1.061, 0.287, 24.608], ["Ru", 1.06, 14.483, 24.621], ["Ru", 3.192, 5.855, 24.899], ["Ru", 3.191, 12.957, 24.908], ["Ru", 3.192, 20.055, 24.909], ["Ru", 1.06, 9.91, 25.487], ["Ru", 1.06, 2.821, 25.494], ["Ru", 1.061, 17.022, 25.509]], "upper_crystal": {"fills_the_heights_above_A": 25.645, "vectors_A": [[-4.2623, 0.0, 0.0], [0.0, -7.0971, 0.0], [0.0, 2.5348, 0.8875]], "atoms_A": [["Ru", 5.323, 7.382, 24.608], ["Ru", 3.191, 8.393, 25.794]]}}, "run_times": ["r²SCAN relaxation of the bulk, in our DFT code (2 atoms): 11 s on 16 vCPUs (AMD EPYC).", "r²SCAN relaxation of the two strained crystals, in our DFT code (2 atoms): 22 s on one H100.", "search for the boundary's low forms, on the learned potentials NEP89, PET-MAD-XS and PET-MAD, 3 runs: 3,356 to 3,463 s each on 32 vCPUs (AMD EPYC, Intel Xeon).", "r²SCAN relaxation of a form of the boundary, in our DFT code, 5 runs (324 to 342 atoms): 30 to 43 s each on one H100.", "r²SCAN single points of the grains' perfect crystals, in our DFT code, 2 runs (2 atoms): 11 to 22 s each on one H100.", "r²SCAN single point of the bicrystal, in our DFT code, 2 runs (342 atoms): 145 to 149 s each on one H100.", "PBEsol relaxation of the bulk, in our DFT code (2 atoms): 8 s on 16 vCPUs (AMD EPYC).", "PBEsol single point of the bicrystal, in our DFT code (342 atoms): 77 s on one H100.", "PBEsol single points of the grains' perfect crystals, in our DFT code (2 atoms): 11 s on one H100.", "RPBE relaxation of the bulk, in our DFT code (2 atoms): 9 s on 16 vCPUs (AMD EPYC).", "RPBE single point of the bicrystal, in our DFT code (342 atoms): 77 s on one H100.", "RPBE single points of the grains' perfect crystals, in our DFT code (2 atoms): 19 s on one H100.", "r²SCAN transmission in our DFT code, 2 runs (373 atoms): 316 to 343 s each on one H100.", "PBEsol transmission in our DFT code (373 atoms): 289 s on one H100.", "LAK transmission in our DFT code (373 atoms): 415 s on one H100."]}